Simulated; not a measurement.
{"step": "RuO(Me-amd)* → Ru(Me-amd)* + O*", "abbreviations": {"Me-amd": "N,N'-dimethylacetamidinate, C4H9N2"}, "face": "Ru(0001)", "about": "Part of a network of reactions for the thermal atomic layer deposition of Ru on itself. The slab was cut from the crystal at rev-vdW-DF2's lattice (a = 2.711, c = 4.276 Å), and is 6.4 Å thick, with its lowest 50% of atoms held. In rev-vdW-DF2's tests of this slab with Cl, CO and an adatom, a finer k-mesh than the energies' moved an energy of adsorption by up to 0.01 eV (0.5%), a wider cell (where the site was the same) by 0.01 eV (0.6%), and more held layers by 0.07 eV (3.3%), where the percentages are of those energies' mean size.", "method": "Plane-wave PAW DFT in our DFT code. rev-vdW-DF2 made the structures and vibrations, from starts that learned potentials proposed, and r²SCAN+rVV10, optB88-vdW and RPBE are single points on those structures. optB88-vdW is close kin to rev-vdW-DF2, so their agreement shows little, and RPBE has no dispersion, so it binds large fragments too weakly. A star marks what is adsorbed. Each fragment is alone in its cell on a clean face, where a film that grows is crowded and rough. Energies are electronic, with no zero-point energy unless they say so. The slab is Ru64, with its lowest 32 atoms held, in a cell of 1.02 nm² by 25 Å, with a dipole correction. Its k-mesh is 2×2 shifted for structures and 3×3 shifted for energies, which are extrapolated from a Gaussian smearing of 0.2 eV. Each energy had a search for lower electronic states. rev-vdW-DF2's also tested for a magnet, and the other methods have spin only where it found one. Wavenumbers are with the slab held still, so by the reduced mass the stretch of a bond to one of its atoms is too low, by up to about half where that atom is much the lighter. Reactants and products are each at their lowest found, and apart, from runs that aren't among those timed here. Atoms count as bonded within 1.22 times the sum of their covalent radii plus 0.1 Å, and hollows of different stacking aren't told apart.", "search": "The learned potential PET-MAD began 18 scans and 40 guesses with the bonds half made, and refined the lowest, which it also tried at 24 other places. Another learned potential climbed from 32 copies of the lowest tops. DFT tried 3 of the lowest paths, and a lower one may exist. Moves between sites and conformers are taken to be faster than the step. One calculator jumped between all these structures, which is the likely cause of any warning on its trajectory's energy.", "known_errors": ["Against 15 barriers of small molecules on Ru, Rh, Ir and NiAl, derived from measurements (three are those of functionals that match molecular beams, one of them RPBE), the mean absolute error was 0.41 eV (46% of the mean size) in rev-vdW-DF2, 0.50 (55%) in r²SCAN+rVV10, 0.35 (39%) in optB88-vdW and 0.16 (18%) in RPBE. On average rev-vdW-DF2 put the 7 from the gas 0.56 eV (77%) too low, the 5 splittings on the surface 0.29 eV (31%) too low and the 3 recombinations 0.28 eV (22%) too high. In rev-vdW-DF2, 29 differences between them of over 0.2 eV (0.87 on average) were 58% off, and 86% had the right sign. So rev-vdW-DF2 missed our pass mark (0.2 eV and 25%, with differences under 50% off and 85% right in sign). RPBE met it. Trends between faces are barely tested. No measured case had a halogen, a precursor or a large ligand, or was on Mo or a silicide.", "In all 26 whole reactions that were checked against tabulated enthalpies (of metal halides, carbonyls and RuO₄), all four methods put the way from the gaseous precursor to the film too far uphill, by a mean 1.6 to 1.9 eV a molecule (47% to 57% of the mean size). Their spread doesn't show this error, and how it's shared among the steps is unknown.", "A random 162 steps were searched again on PET-MAD alone, about three times as hard and from another seed. In rev-vdW-DF2 its top was over 0.1 eV lower (about 14% of a typical barrier) in 24, and that much higher in 11. Only 10 of the lower ones were converged saddles that lead to the products, and those were at most 0.5 eV lower.", "As a test of the program alone, VASP made r²SCAN+rVV10 single points on the same structures for 1099 steps of smaller fragments without spin. Its barriers differed from our DFT code's by a mean 0.004 eV (0.6% of their mean size), and by at most 0.03."], "outcome": "The top is a saddle that was converged on DFT's forces, with a negative curvature along its mode. DFT relaxations from its two sides gave the structures before and after it. Those could stop at 0.05 eV/Å, so either may be a shelf and no true minimum.", "top_above_the_reactants_eV": {"rev-vdW-DF2": 0.54, "r²SCAN+rVV10": 0.54, "optB88-vdW": 0.55, "RPBE": 0.58, "range": "0.04 eV, 7% of their mean size (0.01 eV without RPBE)"}, "reaction_energy_eV": {"rev-vdW-DF2": -0.16, "r²SCAN+rVV10": -0.24, "optB88-vdW": -0.22, "RPBE": -0.32, "range": "0.16 eV, 68% of their mean size (0.08 eV without RPBE)", "signs": "agree"}, "rates": {"about": "By transition-state theory, at kT/h over the highest in free energy of the top and the two sides, with no tunnelling, diffusion or count of equivalent paths. Where two fragments meet, a constant is per site, and is to be multiplied by both coverages. The adsorbate's atoms vibrate harmonically on a rigid slab, with imaginary modes and those under 50 cm⁻¹ raised to that, which understates the entropy of what is loosely bound.", "°C": [200, 300, 400], "forward": {"rev-vdW-DF2_zero_point_change_to_the_top_eV": -0.04, "rev-vdW-DF2_prefactor_over_the_top_at_300_°C_per_s": "5.1e+12", "log10_rate_constant_per_s": {"rev-vdW-DF2": [7.4, 8.3, 9.0], "r²SCAN+rVV10": [7.4, 8.4, 9.0], "optB88-vdW": [7.3, 8.3, 9.0], "RPBE": [7.0, 8.0, 8.7], "range": [0.4, 0.4, 0.3], "range_without_RPBE": [0.1, 0.1, 0.0]}}, "backward": {"rev-vdW-DF2_zero_point_change_to_the_top_eV": -0.06, "rev-vdW-DF2_prefactor_over_the_top_at_300_°C_per_s": "1.8e+12", "log10_rate_constant_per_s": {"rev-vdW-DF2": [5.4, 6.6, 7.5], "r²SCAN+rVV10": [4.6, 6.0, 6.9], "optB88-vdW": [4.7, 6.0, 7.0], "RPBE": [3.4, 4.9, 6.1], "range": [2.0, 1.7, 1.4], "range_without_RPBE": [0.8, 0.6, 0.6]}}}, "in_rev-vdW-DF2": {"apart": {"RuO(Me-amd)*": "Ru to 3 Ru; N to 1 Ru; C to 1 Ru; N to 2 Ru; O to 1 Ru", "Ru(Me-amd)*": "Ru to 3 Ru; N to 1 Ru (×2)", "O*": "O to 3 Ru"}, "along_the_path": {"before": {"eV_against_the_top_on_the_structures_mesh": -0.48, "parting_Ru1–O17_Å": 1.96, "bonded": "Ru to 3 Ru; N to 1 Ru; N to 2 Ru; H to 1 Ru; O to 2 Ru"}, "top": {"eV_against_the_top_on_the_structures_mesh": 0.0, "parting_Ru1–O17_Å": 2.59, "bonded": "Ru to 3 Ru; N to 1 Ru; N to 2 Ru; H to 1 Ru; O to 3 Ru"}, "after": {"eV_against_the_top_on_the_structures_mesh": -0.11, "parting_Ru1–O17_Å": 3.15, "bonded": "Ru to 3 Ru; N to 1 Ru; N to 2 Ru; H to 1 Ru; O to 3 Ru"}}, "at_the_top": {"bonds_to_the_slab_Å": {"Ru1–Ru(s)": [2.42, 2.62, 2.64], "N6–Ru(s)": [2.17], "N12–Ru(s)": [2.12, 2.25], "H15–Ru(s)": [1.97], "O17–Ru(s)": [1.98, 2.04, 2.23]}, "own_bonds_Å": {"Ru1–N6": 2.13, "C2–N6": 1.47, "Ru1–C7": 2.12, "N6–C7": 1.4, "C7–C8": 1.51, "C7–N12": 1.44, "N12–C13": 1.47}, "bader_charge_e": -1.2, "bader_charges_e": {"Ru1": 0.29, "C2": 0.31, "N6": -0.99, "C7": 0.6, "C8": 0.02, "N12": -0.97, "C13": 0.29, "O17": -0.91}, "work_function_eV": {"clean": 5.3, "with_it": 3.74}, "d_band_centre_of_the_bonded_atoms_when_clean_eV": -1.46, "largest_move_of_a_slab_atom_Å": 0.15, "wavenumbers_cm-1": "170i 91 92 105 143 160 168 186 194 206 241 251 319 348 365 392 403 444 475 476 547 572 735 892 989 997 1039 1065 1067 1081 1109 1184 1280 1310 1349 1381 1392 1397 1416 1431 1451 1511 2580 2887 2909 2911 2949 2971 2976 3023 3062", "structure_Å": "Ru1 0.00 0.00 1.97; C2 -0.87 -2.75 2.97; H3 -1.18 -2.09 3.80; H4 -0.47 -3.69 3.37; H5 -1.77 -2.97 2.38; N6 0.13 -2.12 2.08; C7 1.27 -1.56 2.65; C8 1.48 -1.64 4.15; H9 1.96 -2.60 4.42; H10 2.13 -0.82 4.51; H11 0.54 -1.57 4.70; N12 2.44 -1.59 1.83; C13 3.61 -1.02 2.51; H14 3.94 -1.67 3.34; H15 4.54 -1.01 1.87; H16 3.43 0.01 2.87; O17 -1.01 2.31 1.37; Ru(s) 1.74 -0.57 0.10; Ru(s) 0.34 1.75 0.03; Ru(s) -1.18 -0.66 -0.04; Ru(s) 0.25 -2.90 0.06; Ru(s) 2.95 -2.92 0.08; Ru(s) 4.37 -0.56 -0.03; Ru(s) -1.06 4.12 0.08; Ru(s) -2.48 1.73 0.09"}}, "run_times": ["a search for a fragment's poses with the learned potential PET-MAD (81 atoms): 244 s on 16 vCPUs (AMD EPYC).", "a search for a step's saddles with the learned potential PET-MAD (81 atoms): 647 s on 16 vCPUs (AMD EPYC).", "rev-vdW-DF2 search for a saddle and its ends in our DFT code, with the learned potential PET-MAD choosing the steps, 2 runs (81 atoms): 534 to 594 s each on 16 vCPUs (AMD EPYC).", "rev-vdW-DF2 relaxation of a slab in our DFT code (64 atoms): 29 s on 16 vCPUs (AMD EPYC).", "rev-vdW-DF2 single point on a slab in our DFT code, with a search for lower electronic states, 3 runs (64 to 81 atoms): 18 to 319 s each on 16 vCPUs (AMD EPYC).", "r²SCAN+rVV10 single point on a slab in our DFT code, with a search for lower electronic states, 2 runs (64 to 81 atoms): 115 to 143 s each on 16 vCPUs (AMD EPYC).", "optB88-vdW single point on a slab in our DFT code, with a search for lower electronic states, 2 runs (64 to 81 atoms): 35 to 48 s each on 16 vCPUs (AMD EPYC).", "RPBE single point on a slab in our DFT code, with a search for lower electronic states, 2 runs (64 to 81 atoms): 31 to 42 s each on 16 vCPUs (AMD EPYC).", "searches for saddles and their ends with a learned potential, and not DFT (81 atoms): 21 s on one shared H100.", "rev-vdW-DF2 force constants of an adsorbate by finite differences in our DFT code, 3 runs (81 atoms): 353 to 493 s each on 16 vCPUs (AMD EPYC)."]}